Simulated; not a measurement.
{"material": "amorphous SiO₂/largely crystalline HfO₂ with an oxide layer of 75% B and 25% Zr", "family": "dipole layers between amorphous silica and largely crystalline hafnia", "design": {"dopant": "B", "codopant": "Zr", "share": 25}, "added_cations_1e14_per_cm2": {"B": 5.44, "Zr": 1.81}, "method": "Learned potentials made this structure. NEP89 quenched the two films, and PET-MAD relaxed them, and then, with every mass set to 25 u, melted the middle of the stack at 5000 K, held it at 3200 K for 4.5 ps, cooled it to 1400 K in 9 ps and then to 100 K, and relaxed it. r²SCAN at 500 eV (PAW, Γ point, dipole correction) then relaxed it for up to 12 steps, towards 0.12 eV/Å. Atoms tagged 0 stayed where the potentials put them, and those tagged 2 moved as one body. The undoped stacks' and crystalline oxides' values were calculated beforehand in the DFT code, with the same PAW files. A threshold shift is the vacuum step of a blank, which is the same stack with a layer of HfO₂, less this stack's.", "check_against_measurements": "This method missed its check: for six elements, differences between mean shifts were 0.32 V off, where 0.25 was allowed and predicting no change gives 0.44. That supports a large change's direction, and not its size. The other quantities are unchecked. No measured shift was compared for B. No measured shift was compared for Zr.", "limits": "There is no silicon channel, gate metal or fixed charge, and the layer was put at the interface by hand. The potentials have no explicit long-range electrostatics. PET-MAD's energies favour large dipoles more than r²SCAN's do, so it probably exaggerates differences between layers. The slab's free faces can set its gap. The melt's height is fixed by an assumed volume for each oxide, which the added thickness mostly repeats.", "note": "This is one small glass. Its step scatters from glass to glass by 0.6 to 1.2 V, depending on the layer, so only the mean of many is a prediction. A state's shares are as the DFT code divides it among the atoms, and another division would give other shares.", "zero_of_the_shifts": "The blank only adds HfO₂ to HfO₂, which should shift nothing, yet its vacuum step lies 0.26 ± 0.05 V from that of the stack with no layer, for an unknown cause. So the zero of these shifts is unsure by about that much, and those from the blank were mostly more negative than the measured ones. This layer's mean shift is negative from the blank and positive from the stack with no layer, so the calculation doesn't show which way it moves a threshold.", "threshold_shift_of_all_cells_V": {"mean": -0.006, "standard_error": 0.083, "cells": 126, "mean_from_the_stack_with_no_layer": 0.252}, "r2SCAN": {"vacuum_step_hafnia_less_silica_eV": -1.307, "slab_gap_eV": 4.148, "highest_filled_state_shares": {"O": 0.95, "Si": 0.0, "Hf": 0.05, "B": 0.0, "Zr": 0.0}, "lowest_empty_state_shares": {"O": 0.36, "Si": 0.0, "Hf": 0.52, "B": 0.01, "Zr": 0.11}, "threshold_shift_V": -0.383, "largest_force_left_eV_per_angstrom": 0.59, "dopants": {"B": {"effective_coordination_number": 2.95, "oxygen_bond_angstrom": 1.373, "share_of_its_oxygens_on_Si": 0.35, "share_of_its_oxygens_on_Hf": 0.53}, "Zr": {"effective_coordination_number": 5.21, "oxygen_bond_angstrom": 2.071, "share_of_its_oxygens_on_Si": 0.11, "share_of_its_oxygens_on_Hf": 0.67}}, "Si_O_Si_bridges": 43, "oxygens_on_one_Si": 11, "O_O_bonds": 0}, "structure_from_the_learned_potentials": {"cell_angstrom": [10.5, 10.5, 29.0], "elements": "O O O O O O O O O Si O O Si Si O Si Si Si O O O O O O O Si O O O O O Si O O O O O O O O O O Si Si Si O Si O O O Si O O O Si Si O O Si Si Si O Si O Si Si O O Si O Si Si O Hf O O O O O O O Hf Hf O O O Hf Hf O Hf O O O Hf Hf O Hf O O O Hf O O O O O O Hf O O O O Hf O O Hf O Hf Hf O O O O Hf O Hf O O O O O Hf O Hf Hf O Hf Hf O Hf O Hf O O O B O B O B O O O O O O Zr B Zr O B O O B O", "tags": "100100010010101110101101110110001101111000110010000000101110111110110000222121121221112121122211111112121211212221111122122112111222221221222122111111111111111111111", "positions_angstrom": [[2.138, 2.666, 10.298], [7.977, 2.748, 7.032], [0.426, 9.484, 7.615], [4.751, 2.122, 13.928], [2.584, 2.646, 5.905], [4.185, 0.449, 6.366], [9.515, 9.741, 5.428], [1.797, 5.321, 10.158], [2.039, 4.202, 7.931], [7.746, 1.691, 8.228], [10.174, 9.927, 12.595], [6.371, 1.012, 7.771], [2.391, 1.185, 9.689], [0.568, 9.525, 5.988], [4.574, 5.271, 13.594], [5.256, 4.963, 9.78], [2.688, 8.14, 11.623], [9.56, 9.828, 8.402], [5.896, 9.61, 10.885], [1.297, 8.131, 5.491], [8.332, 6.146, 10.363], [3.92, 0.63, 9.894], [8.597, 4.931, 5.791], [7.745, 8.499, 12.605], [7.522, 2.223, 9.699], [1.856, 4.011, 11.155], [0.085, 3.268, 6.403], [7.605, 3.939, 11.56], [5.455, 6.077, 10.919], [8.351, 9.051, 7.647], [9.152, 0.88, 8.232], [5.559, 10.349, 7.024], [1.669, 2.11, 16.106], [1.126, 8.193, 11.172], [2.138, 6.81, 7.667], [1.321, 0.243, 10.504], [9.643, 9.445, 9.973], [6.377, 1.731, 11.91], [3.004, 4.093, 12.284], [9.245, 4.48, 8.375], [2.243, 1.184, 8.057], [7.773, 6.522, 7.742], [7.985, 5.475, 11.806], [6.186, 1.574, 13.495], [9.147, 3.828, 6.867], [1.614, 5.299, 5.608], [6.618, 2.87, 10.848], [8.038, 7.598, 5.405], [1.598, 0.23, 5.655], [6.657, 4.666, 9.002], [1.607, 3.85, 6.413], [4.051, 5.562, 8.925], [10.165, 6.702, 6.771], [6.602, 9.758, 5.884], [6.332, 9.228, 12.4], [1.216, 6.734, 6.332], [2.671, 9.032, 13.015], [5.369, 7.951, 13.001], [4.675, 9.68, 9.801], [2.69, 1.112, 6.488], [4.928, 6.417, 12.432], [3.31, 6.745, 12.078], [10.091, 9.617, 14.211], [3.562, 8.638, 10.35], [0.299, 9.601, 11.104], [8.066, 5.465, 8.922], [5.144, 3.48, 10.45], [10.278, 0.451, 15.092], [8.619, 6.443, 6.369], [5.19, 9.317, 8.256], [2.451, 5.576, 8.679], [8.099, 9.102, 6.035], [5.615, 3.898, 21.777], [4.145, 7.399, 23.165], [2.85, 2.152, 23.54], [1.52, 5.803, 19.979], [5.292, 9.149, 23.59], [3.218, 0.324, 17.368], [0.861, 8.63, 14.544], [8.145, 3.9, 21.587], [5.471, 3.839, 18.642], [6.732, 5.649, 22.068], [1.481, 2.152, 22.065], [9.368, 5.407, 19.105], [7.014, 5.66, 19.985], [1.531, 9.073, 19.868], [1.482, 9.151, 22.062], [0.395, 4.075, 19.355], [0.043, 2.149, 23.591], [2.641, 0.419, 19.287], [1.692, 6.101, 16.088], [2.85, 9.154, 23.537], [2.848, 5.655, 23.539], [4.145, 0.399, 23.167], [7.674, 3.791, 19.348], [4.077, 5.692, 19.565], [3.542, 3.727, 19.467], [3.024, 7.66, 17.419], [1.984, 4.033, 18.021], [6.869, 9.147, 19.971], [7.612, 9.302, 16.739], [2.895, 7.401, 21.58], [4.185, 1.716, 19.518], [5.29, 5.648, 23.59], [1.692, 2.358, 19.94], [8.099, 5.652, 23.544], [6.827, 2.002, 19.943], [3.615, 1.781, 15.545], [0.365, 3.901, 21.778], [0.615, 0.081, 18.405], [0.366, 7.401, 21.777], [0.043, 9.15, 23.59], [9.396, 7.4, 23.17], [3.943, 10.404, 15.033], [9.439, 2.796, 19.091], [7.311, 7.396, 14.285], [4.952, 2.689, 16.658], [3.018, 7.25, 19.523], [4.144, 3.898, 23.168], [8.145, 0.4, 21.586], [7.75, 7.656, 17.692], [8.101, 2.152, 23.545], [8.146, 7.399, 21.586], [10.281, 1.278, 16.898], [9.912, 3.297, 16.566], [6.732, 2.151, 22.07], [9.794, 8.629, 19.151], [6.11, 8.379, 15.612], [7.894, 5.712, 15.244], [2.895, 0.401, 21.581], [5.617, 0.401, 21.778], [9.398, 0.399, 23.169], [0.366, 0.4, 21.774], [1.48, 5.652, 22.064], [4.298, 9.296, 16.52], [5.292, 2.149, 23.595], [6.733, 9.15, 22.067], [5.794, 0.217, 19.456], [5.619, 7.399, 21.777], [9.395, 3.9, 23.172], [8.101, 9.153, 23.543], [8.348, 7.177, 19.474], [2.892, 3.901, 21.583], [0.042, 5.651, 23.592], [7.35, 2.4, 14.335], [3.523, 4.386, 13.51], [9.34, 5.556, 12.697], [10.255, 4.57, 12.972], [6.841, 6.021, 12.828], [2.171, 8.567, 14.188], [8.787, 8.828, 14.955], [7.202, 3.53, 17.193], [10.335, 4.182, 14.294], [2.924, 3.848, 14.66], [4.075, 9.379, 19.456], [0.451, 3.961, 11.973], [8.29, 3.834, 15.377], [0.352, 9.402, 19.129], [1.287, 4.098, 15.889], [5.916, 10.203, 17.482], [2.482, 7.147, 16.236], [2.991, 7.933, 15.16], [8.559, 0.462, 17.212], [5.824, 3.339, 17.433], [6.287, 10.424, 13.52]]}, "structure_after_r2SCAN": {"cell_angstrom": [10.5, 10.5, 29.0], "elements": "O O O O O O O O O Si O O Si Si O Si Si Si O O O O O O O Si O O O O O Si O O O O O O O O O O Si Si Si O Si O O O Si O O O Si Si O O Si Si Si O Si O Si Si O O Si O Si Si O Hf O O O O O O O Hf Hf O O O Hf Hf O Hf O O O Hf Hf O Hf O O O Hf O O O O O O Hf O O O O Hf O O Hf O Hf Hf O O O O Hf O Hf O O O O O Hf O Hf Hf O Hf Hf O Hf O Hf O O O B O B O B O O O O O O Zr B Zr O B O O B O", "tags": "100100010010101110101101110110001101111000110010000000101110111110110000222121121221112121122211111112121211212221111122122112111222221221222122111111111111111111111", "positions_angstrom": [[2.277, 2.674, 10.247], [7.977, 2.748, 7.032], [0.426, 9.484, 7.615], [5.349, 2.149, 14.33], [2.584, 2.646, 5.905], [4.185, 0.449, 6.366], [9.515, 9.741, 5.428], [1.834, 5.338, 10.162], [2.039, 4.202, 7.931], [7.746, 1.691, 8.228], [10.388, 10.02, 12.616], [6.371, 1.012, 7.771], [2.481, 1.18, 9.668], [0.568, 9.525, 5.988], [4.676, 5.27, 13.537], [5.264, 4.983, 9.776], [2.803, 8.181, 11.594], [9.56, 9.828, 8.402], [6.013, 9.625, 10.856], [1.297, 8.131, 5.491], [8.377, 6.126, 10.357], [4.008, 0.638, 9.881], [8.597, 4.931, 5.791], [7.937, 8.391, 12.443], [7.496, 2.173, 9.711], [1.932, 3.992, 11.101], [0.085, 3.268, 6.403], [7.592, 3.906, 11.516], [5.518, 6.093, 10.904], [8.351, 9.051, 7.647], [9.152, 0.88, 8.232], [5.559, 10.349, 7.024], [1.938, 2.02, 16.097], [1.226, 8.222, 11.19], [2.138, 6.81, 7.667], [1.418, 0.262, 10.492], [9.725, 9.476, 9.981], [6.269, 1.748, 11.919], [3.038, 4.11, 12.263], [9.245, 4.48, 8.375], [2.243, 1.184, 8.057], [7.773, 6.522, 7.742], [8.025, 5.416, 11.773], [6.575, 1.532, 13.495], [9.147, 3.828, 6.867], [1.614, 5.299, 5.608], [6.578, 2.848, 10.832], [8.038, 7.598, 5.405], [1.598, 0.23, 5.655], [6.657, 4.666, 9.002], [1.607, 3.85, 6.413], [4.051, 5.562, 8.925], [10.165, 6.702, 6.771], [6.602, 9.758, 5.884], [6.544, 9.188, 12.334], [1.216, 6.734, 6.332], [2.886, 9.174, 12.892], [5.521, 7.989, 12.953], [4.761, 9.689, 9.805], [2.69, 1.112, 6.488], [5.028, 6.466, 12.425], [3.402, 6.79, 12.096], [10.39, 9.781, 14.237], [3.653, 8.625, 10.296], [0.403, 9.634, 11.098], [8.066, 5.465, 8.922], [5.126, 3.498, 10.43], [10.223, 0.538, 15.236], [8.619, 6.443, 6.369], [5.19, 9.317, 8.256], [2.451, 5.576, 8.679], [8.099, 9.102, 6.035], [6.428, 3.815, 21.557], [4.958, 7.315, 22.944], [3.663, 2.068, 23.319], [2.209, 5.701, 19.802], [6.105, 9.065, 23.37], [3.84, 0.416, 17.271], [1.295, 9.037, 14.676], [8.958, 3.816, 21.367], [6.291, 3.782, 18.724], [7.545, 5.565, 21.848], [2.294, 2.068, 21.844], [10.008, 5.3, 18.835], [7.749, 5.616, 19.773], [2.265, 8.987, 19.672], [2.295, 9.067, 21.842], [1.096, 4.097, 19.231], [0.856, 2.065, 23.371], [3.36, 0.362, 19.171], [2.138, 6.065, 15.868], [3.664, 9.07, 23.317], [3.662, 5.571, 23.318], [4.958, 0.315, 22.947], [8.391, 3.76, 19.126], [4.663, 5.608, 19.083], [4.239, 3.629, 19.093], [3.487, 7.642, 17.186], [2.453, 4.018, 17.782], [7.625, 9.036, 19.74], [8.159, 9.343, 16.559], [3.708, 7.317, 21.36], [4.989, 1.567, 19.371], [6.103, 5.564, 23.37], [2.479, 2.289, 19.7], [8.912, 5.568, 23.324], [7.663, 1.913, 19.731], [3.944, 1.78, 15.669], [1.178, 3.818, 21.558], [1.269, 0.014, 18.297], [1.179, 7.317, 21.557], [0.856, 9.067, 23.37], [10.209, 7.316, 22.95], [4.182, 10.407, 14.938], [10.185, 2.647, 18.806], [7.644, 7.347, 14.201], [5.018, 3.034, 17.002], [3.812, 7.301, 19.261], [4.957, 3.814, 22.948], [8.958, 0.317, 21.365], [8.359, 7.67, 17.441], [8.914, 2.069, 23.325], [8.96, 7.316, 21.366], [10.589, 1.353, 17.138], [10.229, 3.33, 16.4], [7.546, 2.067, 21.85], [10.575, 8.438, 18.917], [6.496, 8.33, 15.53], [8.208, 5.683, 15.148], [3.708, 0.317, 21.361], [6.43, 0.317, 21.558], [10.211, 0.315, 22.948], [1.179, 0.317, 21.554], [2.293, 5.568, 21.844], [4.782, 9.266, 16.335], [6.105, 2.066, 23.374], [7.546, 9.066, 21.847], [6.666, 0.222, 19.191], [6.432, 7.316, 21.557], [10.208, 3.816, 22.951], [8.914, 9.069, 23.323], [8.987, 7.19, 19.217], [3.706, 3.817, 21.363], [0.855, 5.567, 23.372], [7.892, 2.329, 14.063], [3.665, 4.355, 13.449], [9.381, 5.439, 12.673], [10.405, 4.532, 12.841], [6.925, 5.995, 12.817], [2.521, 8.778, 14.142], [9.175, 8.737, 14.79], [7.59, 3.385, 16.926], [10.698, 4.225, 14.14], [3.215, 3.674, 14.583], [4.782, 9.19, 19.122], [0.472, 3.897, 11.79], [8.707, 3.81, 15.138], [1.074, 9.293, 18.931], [1.6, 4.059, 15.793], [6.435, 10.265, 17.214], [2.899, 7.138, 16.012], [3.349, 7.949, 14.941], [9.003, 0.286, 17.641], [6.302, 3.378, 17.423], [6.682, 10.386, 13.467]]}, "run_times": ["melt and quench of 2 cells with the learned potential PET-MAD, 64 runs (165 atoms): 2,003 to 8,393 s each on 4 vCPUs (AMD EPYC, Intel Xeon).", "r²SCAN relaxation, 128 runs (165 atoms): 113 to 844 s each on 16 vCPUs (AMD EPYC, Intel Xeon).", "HSE06 single point, 4 runs (165 atoms): 447 to 680 s each on 16 vCPUs (AMD EPYC, Intel Xeon)."]}